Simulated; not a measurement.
{"property": "migration barrier of a dopant or an impurity", "host": "TiO2", "host_structure": "rutile", "guest": "Ge", "defect": "interstitial Ge", "charge": 4, "unpaired_electrons": 0, "choice_of_charge": "A rough first look in r²SCAN tried the charges +4, +2 and 0, and set aside +2 and 0, for which it had no lowest form that held its carriers. This one was taken as the only one left. It needn't be the stable one at a given Fermi level.", "definition": "The highest point of the lowest path that was found on which the guest can travel without end in at least one direction, counted from the defect's lowest form (a form is a relaxed local minimum), at a fixed charge and spin. As for diffusion in equilibrium, the path needn't pass through that form, though a guest that starts there has to get out of it first. The guest may take a host atom's site while that atom stays beside it (within 3.3 Å for the lowest form, unless the path has a lower one, and about 4.5 Å on the way, or 0.3 Å more in the larger cell). It leaves out the energy to form the defect, and any trapping at others.", "method": "Plane-wave PAW DFT in our DFT code, on the host's r²SCAN lattice, with the supercell fixed and all atoms free. Forms were relaxed from many starts and joined by climbing-image elastic bands, in r²SCAN at 420 eV, in 72 sites with one mean-value k-point. The search then went on from its low forms and hops in 270 sites with one mean-value k-point. In all it took 72 relaxations and 51 bands in r²SCAN. r²SCAN's barrier is from single points on the deciding structures, at 520 eV with 2×2×2 k-points. HSE06's adds to each of those the change from r²SCAN to HSE06 in the 72-site cell, where both relaxed the forms and the bands. HSE06 had no search of its own. The barrier has no spin polarisation. Single points at 420 eV, with the searches' k-points, then tested the lowest form and the highest saddle against r²SCAN's triplet and, if that lay under 2.5 eV above, against a start with opposite spins. Warnings about magnetism can come from those. A charged cell has a uniform background, and no correction, which would nearly cancel in a barrier. There is no zero-point, thermal, spin–orbit or added dispersion term.", "known_errors": "Against measured barriers of interstitials, r²SCAN missed 13 in covalent semiconductors, mostly silicon, by 0.11 eV on average (at worst 0.75 too low); 5 of H, Li and He in TiO₂, SnO₂ and In₂O₃ by 0.42 eV on average (at worst 1.15 too low); and 10 loosely measured ones, most in nitrides, by 0.43 eV on average (at worst 1.15 too low). HSE06 did about as well. None was of a halogen or in HfO₂, ZrO₂ or Al₂O₃, and a measured barrier can include trapping or be along a harder direction. The search can miss a lower form or path. A second one, with other random starts and twice the effort, moved 3 of 97 barriers by over 0.1 eV. VASP, on the same structures, came within 0.02 eV of 18 r²SCAN barriers of closed-shell defects in hosts with a gap, on average, and 0.11 at worst.", "doubts": ["Some of these results are doubtful; see the notes after them."], "migration_barrier_eV": {"r2SCAN": 0.26, "HSE06": 0.25}, "r2SCAN_barrier_is_for_travel": "along [0 0 1]", "directions": {"about": "These are r²SCAN's as relaxed, and those by extent count from form A. Directions and planes are in the conventional cell, and stand for their equivalents, which together may span more dimensions than one path does. All but the lowest had a lighter search, and so are upper bounds.", "r2SCAN_barriers_by_extent_of_travel_eV": {"along [0 0 1]": 0.27, "in all three dimensions": 1.02}}, "path": {"about": "Structures and energies here are r²SCAN's as relaxed, before the final single points, and energies count from form A. A letter stands for all of a form's copies by symmetry, and a hop may be taken either way. Up to five of the lowest forms are listed, with those on the path. Other atoms than those named may lie well off their sites.", "forms": {"A": {"r2SCAN_energy_eV": 0.0, "is": "Ge between the sites. Nearest to the guest are 6 O at 1.79 to 1.95 Å."}, "B": {"r2SCAN_energy_eV": 0.6, "is": "Ge on a site of Ti, with a displaced Ti atom 3.0 Å from it. Nearest to the guest are 6 O at 1.84 to 2.08 Å."}, "C": {"r2SCAN_energy_eV": 0.64, "is": "Ge 0.3 Å from a site of Ti, with a displaced Ti atom 2.6 Å from it. Nearest to the guest are 5 O at 1.76 to 1.98 Å."}}, "hops": [{"hop": 1, "between": ["A", "A"], "largest_moves": "Ge by 1.5 Å", "r2SCAN_energies_along_it_eV": [0.0, 0.21, 0.27, 0.19, 0.01], "is_the_highest": true}], "a_sequence_of_hops_that_repeats": [1], "at_the_highest_saddle": "Nearest to the guest are 4 O at 1.75 to 1.76 Å."}, "r2SCAN_as_relaxed_by_sites_in_the_supercell_eV": {"72": 0.48, "270": 0.27, "72, for the larger cell's form and saddle": 0.48}, "structures": {"about": "The cells are the host's r²SCAN ones. The atoms are those within 4.5 Å of the guest, in Å from it, as r²SCAN relaxed them. The saddle needn't lie beside the lowest form.", "space_group": "P4_2/mnm (136)", "conventional_cell_ang": [[4.597, 0.0, 0.0], [0.0, 4.597, 0.0], [0.0, 0.0, 2.953]], "supercell_ang": [[13.791, 0.0, 0.0], [0.0, 13.791, 0.0], [0.0, 0.0, 14.767]], "lowest_form": ["Ge 0.00 0.00 0.00", "O 0.97 1.50 0.00", "O -0.97 -1.50 0.00", "O 1.23 -0.75 1.30", "O 1.23 -0.75 -1.30", "O -1.24 0.75 1.30", "O -1.23 0.75 -1.31", "Ti 2.69 0.04 0.00", "Ti -2.69 -0.04 0.00", "Ti 0.00 -2.54 -1.53", "Ti 0.00 -2.54 1.53", "Ti 0.00 2.54 -1.53", "Ti 0.00 2.54 1.53", "O 0.92 -3.22 0.00", "O -0.92 3.22 0.00", "O 0.89 1.44 2.93", "O -0.89 -1.44 2.93", "O -0.89 -1.44 -2.93", "O 0.89 1.44 -2.93", "Ti -2.20 -0.05 -2.97", "Ti 2.20 0.05 -2.97", "O 3.24 0.89 -1.53", "O -3.24 -0.89 -1.53", "Ti -2.20 -0.06 2.97", "O 3.24 0.89 1.53", "O -3.25 -0.89 1.53", "Ti 2.20 0.06 2.97", "O 3.73 -1.43 0.00", "O -3.73 1.43 0.00", "O -1.39 -3.75 1.48", "O 1.39 3.75 1.48", "O 1.39 3.75 -1.48", "O -1.39 -3.75 -1.48", "O 0.94 -3.19 -2.97", "O 0.94 -3.19 2.97", "O -0.94 3.19 2.97", "O -0.94 3.19 -2.97"], "highest_saddle": ["Ge 0.00 0.00 0.00", "O 1.37 -0.90 -0.61", "O -1.37 0.90 -0.61", "O 0.86 1.32 0.79", "O -0.86 -1.32 0.79", "O -0.86 -1.41 -2.02", "O 0.86 1.41 -2.02", "Ti 0.03 -2.68 -0.70", "Ti -0.03 2.68 -0.70", "Ti -2.66 -0.02 0.93", "Ti 2.66 0.02 0.93", "O 1.44 -0.88 2.27", "O -1.44 0.88 2.27", "Ti 2.43 0.04 -2.18", "Ti -2.43 -0.04 -2.18", "Ti 0.06 -2.38 2.40", "Ti -0.06 2.38 2.40", "O 3.22 0.91 -0.64", "O -3.22 -0.90 -0.64", "O -0.90 3.22 0.87", "O 0.90 -3.23 0.87", "O 1.39 -0.87 -3.57", "O -1.39 0.87 -3.56", "O 0.91 -3.24 -2.17", "O -0.91 3.24 -2.17", "O 1.42 3.76 -0.63", "O -1.42 -3.76 -0.63", "O 3.76 -1.41 0.84", "O -3.76 1.41 0.84", "O 3.23 0.92 2.39", "O -3.23 -0.92 2.38", "O -0.87 -1.38 3.79", "O 0.87 1.38 3.79", "Ti -0.04 -2.17 -3.56", "Ti 0.04 2.17 -3.56", "Ti 2.19 -0.04 3.80", "Ti -2.19 0.04 3.80", "O 3.69 -1.40 -2.09", "O -3.69 1.40 -2.09"]}, "notes_on_the_results": {"doubts": ["The test that the top is a first-order saddle didn't settle."]}, "warnings_in_any_run_including_those_set_aside": {"cutoff_below_recommended": "The cutoff of 420 eV is below the recommended 500 eV.", "neb_end_point": "The first end point is at least 0.012 eV higher than another geometry on the same side of the energy maximum, so the barrier from this end point is underestimated.", "lost_moment": "An atom or the cell lost its initial magnetic moment.", "no_starting_moments": "The calculation may have missed a lower-energy magnetic state."}, "run_times": ["a first look at one charge, with several r²SCAN relaxations side by side, in our DFT code (73 atoms): 130 s on 16 vCPUs (AMD EPYC).", "a stretch of the search, which is many r²SCAN relaxations and elastic bands, in our DFT code, 3 runs (73 to 271 atoms): 2,961 to 7,574 s each on 16 vCPUs (AMD EPYC).", "r²SCAN single point, in our DFT code, 2 runs (73 atoms): 12 to 16 s each on 16 vCPUs (AMD EPYC).", "r²SCAN single point, at the higher cutoff and on the finer mesh, in our DFT code, 2 runs (271 atoms): 343 to 358 s each on 16 vCPUs (AMD EPYC).", "relaxations in r²SCAN and then in HSE06, in our DFT code (73 atoms): 64 s on 16 vCPUs (AMD EPYC).", "elastic bands in r²SCAN and then in HSE06, with their ends' relaxations, in our DFT code (73 atoms): 331 s on 16 vCPUs (AMD EPYC).", "HSE06 single point, in our DFT code (73 atoms): 39 s on 16 vCPUs (AMD EPYC).", "r²SCAN single points that test a closed shell against spin-polarised states, in our DFT code, 3 runs (73 to 271 atoms): 38 to 836 s each on 16 vCPUs (AMD EPYC)."]}